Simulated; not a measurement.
{"material": "amorphous Nb₂O₅ on 4H-SiC", "family": "amorphous insulators on GaN and silicon carbide", "design": {"channel": "4H-SiC", "host": "Nb", "guest": null, "share": 0.4, "nitrogen": 0}, "what": "one periodic stack of amorphous Nb₂O₅ and 4H-SiC(0001), with two interfaces", "formula": "Nb26C120H24O77Si120", "method": "Quenched from the melt with the learned potential PET-MAD, and partly relaxed in r²SCAN with the channel's inner planes held. The barriers use this stack's line-up, HSE06 edges for the channel, and dielectric-dependent PBE0 edges for the vibrating glass. The channel is two mirrored halves, whose backs are capped with hydrogen and face each other across a gap.", "check_against_measurements": {"summary": "Barriers for holes were compared with 18 photoemission values from three groups, mostly of simple oxides on GaN. A change of insulator within one group's values was 0.63 eV off, against 1.03 eV for predicting no change, but among the metal oxides alone it was hardly better than predicting no change. Barriers for electrons failed the same check (1.6 eV off, no better than no change), and oxynitrides, the interface's own dipole and the other properties are unchecked.", "properties": {"barrier for holes": {"bar": "missed, with an error in a change of 0.63 eV, where 0.5 was allowed and predicting no change gives 1.03", "least_change_taken_as_resolved": "0.65 eV"}}, "failed": {"barrier for electrons": "an error in a change of 1.63 eV, against a bar of 0.50 and 1.60 for predicting no change"}}, "caveats": ["The hybrid's gaps of these glasses can miss those of real films by about 2 eV either way. Silica's is 9.9 eV against a measured 8.9 (Afanas'ev and Stesmans, 2000), and MgO's barriers on GaN are 2.3 eV for holes and 0.1 for electrons, against a measured 1.2 and 2.8 (Supardan and colleagues, 2019)."], "caution": "Some of these results are doubtful; see the notes after them.", "quench_ps": 13.8, "barriers_ev": {"electrons": -0.488, "holes": 2.619}, "r2scan_gap_at_one_k_point_ev": 1.067, "largest_force_left_ev_angstrom": 0.245, "structure_from_learned_potential": {"lattice_angstrom": [[9.228, 5.328, 0.0], [-9.228, 5.328, 0.0], [0.0, 0.0, 52.233]], "sites_fractional": [["Si", 0.0009, 0.5019, 0.5243], ["Si", 0.1661, 0.8371, 0.5254], ["Si", 0.0011, 0.0026, 0.5254], ["Si", 0.1676, 0.3347, 0.5249], ["Si", 0.3325, 0.6686, 0.5246], ["Si", 0.3345, 0.1693, 0.5231], ["Si", 0.4987, 0.5016, 0.5255], ["Si", 0.6635, 0.8351, 0.5257], ["Si", 0.4984, 0.9991, 0.5239], ["Si", 0.6726, 0.3391, 0.5254], ["Si", 0.8358, 0.6673, 0.525], ["Si", 0.8384, 0.168, 0.5257], ["C", 0.1668, 0.6701, 0.513], ["C", 0.333, 0.0011, 0.5122], ["C", 0.1671, 0.1681, 0.5121], ["C", 0.3341, 0.5022, 0.5129], ["C", 0.4991, 0.8331, 0.5121], ["C", 0.5031, 0.3369, 0.5133], ["C", 0.6668, 0.6684, 0.514], ["C", 0.8326, 0.9991, 0.5133], ["C", 0.6688, 0.1683, 0.5139], ["C", 0.8357, 0.5021, 0.5119], ["C", 0.0004, 0.8358, 0.513], ["C", 0.0012, 0.3356, 0.5125], ["Si", 0.1665, 0.6674, 0.4767], ["Si", 0.3328, 0.9997, 0.4763], ["Si", 0.1663, 0.1667, 0.4764], ["Si", 0.3335, 0.5003, 0.4767], ["Si", 0.4999, 0.833, 0.4764], ["Si", 0.5008, 0.3344, 0.4767], ["Si", 0.6666, 0.6671, 0.4771], ["Si", 0.833, 0.9996, 0.477], ["Si", 0.6674, 0.1672, 0.4771], ["Si", 0.8338, 0.5002, 0.4764], ["Si", 0.0001, 0.8338, 0.4768], ["Si", 1.0, 0.3336, 0.4766], ["C", 0.1667, 0.5, 0.4645], ["C", 0.3333, 0.8333, 0.4645], ["C", 0.1667, 1.0, 0.4645], ["C", 0.3333, 0.3333, 0.4645], ["C", 0.5, 0.6667, 0.4645], ["C", 0.5, 0.1667, 0.4645], ["C", 0.6667, 0.5, 0.4645], ["C", 0.8333, 0.8333, 0.4645], ["C", 0.6667, 1.0, 0.4645], ["C", 0.8333, 0.3333, 0.4645], ["C", 0.0, 0.6667, 0.4645], ["C", 0.0, 0.1667, 0.4645], ["Si", 0.1667, 0.5, 0.4282], ["Si", 0.3333, 0.8333, 0.4282], ["Si", 0.1667, 1.0, 0.4282], ["Si", 0.3333, 0.3333, 0.4282], ["Si", 0.5, 0.6667, 0.4282], ["Si", 0.5, 0.1667, 0.4282], ["Si", 0.6667, 0.5, 0.4282], ["Si", 0.8333, 0.8333, 0.4282], ["Si", 0.6667, 1.0, 0.4282], ["Si", 0.8333, 0.3333, 0.4282], ["Si", 0.0, 0.6667, 0.4282], ["Si", 0.0, 0.1667, 0.4282], ["C", 0.1667, 0.6667, 0.4162], ["C", 0.3333, 0.0, 0.4162], ["C", 0.1667, 0.1667, 0.4162], ["C", 0.3333, 0.5, 0.4162], ["C", 0.5, 0.8333, 0.4162], ["C", 0.5, 0.3333, 0.4162], ["C", 0.6667, 0.6667, 0.4162], ["C", 0.8333, 0.0, 0.4162], ["C", 0.6667, 0.1667, 0.4162], ["C", 0.8333, 0.5, 0.4162], ["C", 0.0, 0.8333, 0.4162], ["C", 0.0, 0.3333, 0.4162], ["Si", 0.1667, 0.6667, 0.38], ["Si", 0.3333, 0.0, 0.38], ["Si", 0.1667, 0.1667, 0.38], ["Si", 0.3333, 0.5, 0.38], ["Si", 0.5, 0.8333, 0.38], ["Si", 0.5, 0.3333, 0.38], ["Si", 0.6667, 0.6667, 0.38], ["Si", 0.8333, 0.0, 0.38], ["Si", 0.6667, 0.1667, 0.38], ["Si", 0.8333, 0.5, 0.38], ["Si", 0.0, 0.8333, 0.38], ["Si", 0.0, 0.3333, 0.38], ["C", 1.0, 0.5, 0.3681], ["C", 0.1667, 0.8333, 0.3681], ["C", 0.0, 0.0, 0.3681], ["C", 0.1667, 0.3333, 0.3681], ["C", 0.3333, 0.6667, 0.3681], ["C", 0.3333, 0.1667, 0.3681], ["C", 0.5, 0.5, 0.3681], ["C", 0.6667, 0.8333, 0.3681], ["C", 0.5, 1.0, 0.3681], ["C", 0.6667, 0.3333, 0.3681], ["C", 0.8333, 0.6667, 0.3681], ["C", 0.8333, 0.1667, 0.3681], ["Si", 1.0, 0.5, 0.3318], ["Si", 0.1667, 0.8333, 0.3318], ["Si", 0.0, 0.0, 0.3318], ["Si", 0.1667, 0.3333, 0.3318], ["Si", 0.3333, 0.6667, 0.3318], ["Si", 0.3333, 0.1667, 0.3318], ["Si", 0.5, 0.5, 0.3318], ["Si", 0.6667, 0.8333, 0.3318], ["Si", 0.5, 1.0, 0.3318], ["Si", 0.6667, 0.3333, 0.3318], ["Si", 0.8333, 0.6667, 0.3318], ["Si", 0.8333, 0.1667, 0.3318], ["C", 0.1667, 0.6667, 0.3198], ["C", 0.3333, 0.0, 0.3198], ["C", 0.1667, 0.1667, 0.3198], ["C", 0.3333, 0.5, 0.3198], ["C", 0.5, 0.8333, 0.3198], ["C", 0.5, 0.3333, 0.3198], ["C", 0.6667, 0.6667, 0.3198], ["C", 0.8333, 0.0, 0.3198], ["C", 0.6667, 0.1667, 0.3198], ["C", 0.8333, 0.5, 0.3198], ["C", 0.0, 0.8333, 0.3198], ["C", 0.0, 0.3333, 0.3198], ["H", 0.1667, 0.6667, 0.2993], ["H", 0.3333, 0.0, 0.2993], ["H", 0.1667, 0.1667, 0.2993], ["H", 0.3333, 0.5, 0.2993], ["H", 0.5, 0.8333, 0.2993], ["H", 0.5, 0.3333, 0.2993], ["H", 0.6667, 0.6667, 0.2993], ["H", 0.8333, 0.0, 0.2993], ["H", 0.6667, 0.1667, 0.2993], ["H", 0.8333, 0.5, 0.2993], ["H", 0.0, 0.8333, 0.2993], ["H", 0.0, 0.3333, 0.2993], ["Si", 0.9995, 0.502, 0.0005], ["Si", 0.1589, 0.8338, 0.9977], ["Si", 0.0023, 0.0072, 0.0004], ["Si", 0.1679, 0.3367, 0.0009], ["Si", 0.3361, 0.6758, 0.9992], ["Si", 0.3324, 0.1696, 0.0013], ["Si", 0.504, 0.5075, 0.9995], ["Si", 0.6664, 0.8382, 0.0003], ["Si", 0.5009, 0.005, 0.0004], ["Si", 0.6679, 0.3389, 0.0011], ["Si", 0.8314, 0.6726, 0.0002], ["Si", 0.8328, 0.177, 0.998], ["C", 0.1668, 0.6713, 0.0109], ["C", 0.3299, 0.9995, 0.011], ["C", 0.1674, 0.1708, 0.0134], ["C", 0.3353, 0.5066, 0.0109], ["C", 0.5011, 0.8385, 0.0124], ["C", 0.5, 0.3383, 0.0118], ["C", 0.6667, 0.6721, 0.0127], ["C", 0.8335, 0.0075, 0.0105], ["C", 0.6665, 0.171, 0.0122], ["C", 0.8345, 0.5065, 0.0124], ["C", 0.9988, 0.8379, 0.0118], ["C", 0.0005, 0.336, 0.0121], ["Si", 0.1668, 0.6679, 0.0476], ["Si", 0.3321, 0.9991, 0.0478], ["Si", 0.1665, 0.1671, 0.0487], ["Si", 0.3339, 0.5015, 0.0478], ["Si", 0.5002, 0.834, 0.0483], ["Si", 0.5, 0.3344, 0.0482], ["Si", 0.6667, 0.6675, 0.0484], ["Si", 0.8333, 0.0018, 0.0476], ["Si", 0.667, 0.1672, 0.0482], ["Si", 0.8337, 0.5014, 0.0483], ["Si", 0.0001, 0.834, 0.048], ["Si", 0.9996, 0.3332, 0.0481], ["C", 0.1667, 0.5, 0.0602], ["C", 0.3333, 0.8333, 0.0602], ["C", 0.1667, 1.0, 0.0602], ["C", 0.3333, 0.3333, 0.0602], ["C", 0.5, 0.6667, 0.0602], ["C", 0.5, 0.1667, 0.0602], ["C", 0.6667, 0.5, 0.0602], ["C", 0.8333, 0.8333, 0.0602], ["C", 0.6667, 1.0, 0.0602], ["C", 0.8333, 0.3333, 0.0602], ["C", 0.0, 0.6667, 0.0602], ["C", 0.0, 0.1667, 0.0602], ["Si", 0.1667, 0.5, 0.0964], ["Si", 0.3333, 0.8333, 0.0964], ["Si", 0.1667, 1.0, 0.0964], ["Si", 0.3333, 0.3333, 0.0964], ["Si", 0.5, 0.6667, 0.0964], ["Si", 0.5, 0.1667, 0.0964], ["Si", 0.6667, 0.5, 0.0964], ["Si", 0.8333, 0.8333, 0.0964], ["Si", 0.6667, 1.0, 0.0964], ["Si", 0.8333, 0.3333, 0.0964], ["Si", 0.0, 0.6667, 0.0964], ["Si", 0.0, 0.1667, 0.0964], ["C", 0.1667, 0.6667, 0.1085], ["C", 0.3333, 0.0, 0.1085], ["C", 0.1667, 0.1667, 0.1085], ["C", 0.3333, 0.5, 0.1085], ["C", 0.5, 0.8333, 0.1085], ["C", 0.5, 0.3333, 0.1085], ["C", 0.6667, 0.6667, 0.1085], ["C", 0.8333, 0.0, 0.1085], ["C", 0.6667, 0.1667, 0.1085], ["C", 0.8333, 0.5, 0.1085], ["C", 0.0, 0.8333, 0.1085], ["C", 0.0, 0.3333, 0.1085], ["Si", 0.1667, 0.6667, 0.1446], ["Si", 0.3333, 0.0, 0.1446], ["Si", 0.1667, 0.1667, 0.1446], ["Si", 0.3333, 0.5, 0.1446], ["Si", 0.5, 0.8333, 0.1446], ["Si", 0.5, 0.3333, 0.1446], ["Si", 0.6667, 0.6667, 0.1446], ["Si", 0.8333, 0.0, 0.1446], ["Si", 0.6667, 0.1667, 0.1446], ["Si", 0.8333, 0.5, 0.1446], ["Si", 0.0, 0.8333, 0.1446], ["Si", 0.0, 0.3333, 0.1446], ["C", 1.0, 0.5, 0.1566], ["C", 0.1667, 0.8333, 0.1566], ["C", 0.0, 0.0, 0.1566], ["C", 0.1667, 0.3333, 0.1566], ["C", 0.3333, 0.6667, 0.1566], ["C", 0.3333, 0.1667, 0.1566], ["C", 0.5, 0.5, 0.1566], ["C", 0.6667, 0.8333, 0.1566], ["C", 0.5, 1.0, 0.1566], ["C", 0.6667, 0.3333, 0.1566], ["C", 0.8333, 0.6667, 0.1566], ["C", 0.8333, 0.1667, 0.1566], ["Si", 1.0, 0.5, 0.1928], ["Si", 0.1667, 0.8333, 0.1928], ["Si", 0.0, 0.0, 0.1928], ["Si", 0.1667, 0.3333, 0.1928], ["Si", 0.3333, 0.6667, 0.1928], ["Si", 0.3333, 0.1667, 0.1928], ["Si", 0.5, 0.5, 0.1928], ["Si", 0.6667, 0.8333, 0.1928], ["Si", 0.5, 1.0, 0.1928], ["Si", 0.6667, 0.3333, 0.1928], ["Si", 0.8333, 0.6667, 0.1928], ["Si", 0.8333, 0.1667, 0.1928], ["C", 0.1667, 0.6667, 0.2049], ["C", 0.3333, 0.0, 0.2049], ["C", 0.1667, 0.1667, 0.2049], ["C", 0.3333, 0.5, 0.2049], ["C", 0.5, 0.8333, 0.2049], ["C", 0.5, 0.3333, 0.2049], ["C", 0.6667, 0.6667, 0.2049], ["C", 0.8333, 0.0, 0.2049], ["C", 0.6667, 0.1667, 0.2049], ["C", 0.8333, 0.5, 0.2049], ["C", 0.0, 0.8333, 0.2049], ["C", 0.0, 0.3333, 0.2049], ["H", 0.1667, 0.6667, 0.2254], ["H", 0.3333, 0.0, 0.2254], ["H", 0.1667, 0.1667, 0.2254], ["H", 0.3333, 0.5, 0.2254], ["H", 0.5, 0.8333, 0.2254], ["H", 0.5, 0.3333, 0.2254], ["H", 0.6667, 0.6667, 0.2254], ["H", 0.8333, 0.0, 0.2254], ["H", 0.6667, 0.1667, 0.2254], ["H", 0.8333, 0.5, 0.2254], ["H", 0.0, 0.8333, 0.2254], ["H", 0.0, 0.3333, 0.2254], ["O", 0.2758, 0.5188, 0.9168], ["O", 0.1374, 0.3328, 0.8291], ["Nb", 0.0454, 0.1053, 0.898], ["Nb", 0.0134, 0.1849, 0.5809], ["O", 0.605, 0.7715, 0.7201], ["Nb", 0.4151, 0.5974, 0.8956], ["O", 0.1736, 0.3241, 0.9696], ["O", 0.8359, 0.7846, 0.9263], ["O", 0.1679, 0.1933, 0.8715], ["O", 0.2399, 0.6084, 0.8144], ["O", 0.4637, 0.3029, 0.6025], ["O", 0.6221, 0.8253, 0.6102], ["O", 0.3895, 0.8064, 0.7214], ["O", 0.8612, 0.1667, 0.5564], ["Nb", 0.5255, 0.8766, 0.5813], ["O", 0.9863, 0.4864, 0.9696], ["O", 0.6397, 0.8362, 0.5571], ["O", 0.695, 0.3625, 0.5563], ["O", 0.6476, 0.9918, 0.7619], ["O", 0.3924, 0.7714, 0.6589], ["O", 0.6458, 0.3246, 0.8353], ["Nb", 0.6602, 0.6853, 0.9454], ["O", 0.1293, 0.8211, 0.9662], ["Nb", 0.5853, 0.9799, 0.7973], ["Nb", 0.0014, 0.7671, 0.9356], ["O", 0.4069, 0.765, 0.8823], ["O", 0.078, 0.238, 0.9221], ["O", 0.9216, 0.5731, 0.9323], ["Nb", 0.7398, 0.129, 0.8941], ["O", 0.4574, 0.6299, 0.7668], ["Nb", 0.5109, 0.354, 0.9063], ["O", 0.32, 0.1683, 0.9701], ["O", 0.3481, 0.0251, 0.6011], ["O", 0.6608, 0.3593, 0.9237], ["O", 0.8446, 0.6557, 0.5557], ["Nb", 0.4533, 0.7194, 0.6916], ["Nb", 0.2524, 0.8069, 0.8847], ["O", 0.3317, 0.5417, 0.6958], ["O", 0.8283, 0.2059, 0.9671], ["O", 0.2646, 0.5062, 0.8647], ["O", 0.335, 0.1658, 0.5547], ["O", 0.8466, 0.0312, 0.8891], ["Nb", 0.4608, 0.8584, 0.9433], ["Nb", 0.8274, 0.3678, 0.9467], ["O", 0.9452, 0.4591, 0.8192], ["O", 0.4174, 0.534, 0.6178], ["Nb", 0.17, 0.6001, 0.5843], ["O", 0.9362, 0.3327, 0.8606], ["Nb", 0.5591, 0.1847, 0.6125], ["O", 0.0168, 0.6244, 0.5984], ["O", 0.5442, 0.7574, 0.9254], ["O", 0.8543, 0.2897, 0.9146], ["Nb", 0.1786, 0.1787, 0.9492], ["Nb", 0.4195, 0.6529, 0.8012], ["Nb", 0.4912, 0.7164, 0.6353], ["O", 0.6579, 0.1262, 0.8615], ["O", 0.3499, 0.2156, 0.8344], ["O", 0.0045, 0.5114, 0.5562], ["Nb", 0.833, 0.5131, 0.5812], ["O", 0.1339, 0.4345, 0.5969], ["O", 0.8224, 0.6854, 0.9688], ["O", 0.3439, 0.2631, 0.9246], ["O", 0.6581, 0.8322, 0.9685], ["O", 0.1274, 0.6542, 0.8627], ["O", 0.1679, 0.8524, 0.5571], ["O", 0.4286, 0.5068, 0.8209], ["O", 0.1656, 0.3328, 0.5555], ["O", 0.7057, 0.5783, 0.5981], ["Nb", 0.4661, 0.148, 0.8464], ["O", 0.6809, 0.3468, 0.9701], ["O", 0.0858, 0.7913, 0.9026], ["O", 0.5032, 0.0018, 0.9689], ["O", 0.3189, 0.8447, 0.9228], ["O", 0.6119, 0.0493, 0.5986], ["O", 0.3529, 0.7055, 0.968], ["O", 0.4445, 0.4431, 0.8765], ["O", 0.5847, 0.8251, 0.8152], ["O", 0.9109, 0.1619, 0.6073], ["O", 0.3206, 0.9646, 0.8636], ["O", 0.486, 0.9793, 0.5549], ["Nb", 0.3007, 0.3612, 0.846], ["Nb", 0.2186, 0.0264, 0.5788], ["O", 0.6029, 0.0246, 0.9172], ["O", 0.5557, 0.1688, 0.6448], ["O", 0.0219, 0.0247, 0.9691], ["Nb", 0.7977, 0.2869, 0.8334], ["Nb", 0.1065, 0.497, 0.8422], ["Nb", 0.5112, 0.4824, 0.5928], ["O", 0.4089, 0.8235, 0.782], ["O", 0.5845, 0.7047, 0.6639], ["O", 0.3513, 0.7471, 0.6021], ["O", 0.1003, 0.0105, 0.9227], ["Nb", 0.5107, 0.8083, 0.7464], ["O", 0.4952, 0.2233, 0.8809], ["O", 0.5707, 0.5591, 0.9152], ["O", 0.4892, 0.5001, 0.5572], ["O", 0.7465, 0.3579, 0.6046], ["O", 0.3271, 0.6735, 0.5561], ["O", 0.5276, 0.5298, 0.9682], ["O", 0.7696, 0.1465, 0.8091], ["O", 0.0154, 0.0148, 0.5566], ["O", 0.1385, 0.1156, 0.5977], ["O", 0.481, 0.0498, 0.8159]]}, "structure_after_r2scan": {"lattice_angstrom": [[9.228, 5.328, 0.0], [-9.228, 5.328, 0.0], [0.0, 0.0, 52.233]], "sites_fractional": [["Si", 0.9977, 0.4969, 0.5229], ["Si", 0.1644, 0.8359, 0.5253], ["Si", 0.9997, 0.0012, 0.5252], ["Si", 0.1668, 0.3397, 0.5254], ["Si", 0.3316, 0.6671, 0.5239], ["Si", 0.334, 0.1678, 0.5234], ["Si", 0.4998, 0.4996, 0.5259], ["Si", 0.6632, 0.8319, 0.5251], ["Si", 0.4981, 0.9953, 0.5249], ["Si", 0.6706, 0.335, 0.5244], ["Si", 0.8358, 0.6633, 0.5254], ["Si", 0.8368, 0.1662, 0.5254], ["C", 0.1651, 0.668, 0.513], ["C", 0.3335, 0.9998, 0.5127], ["C", 0.1667, 0.1702, 0.5132], ["C", 0.3353, 0.5016, 0.513], ["C", 0.4986, 0.8315, 0.512], ["C", 0.5016, 0.3348, 0.5132], ["C", 0.6675, 0.6658, 0.5142], ["C", 0.8317, 0.9976, 0.5132], ["C", 0.6669, 0.1646, 0.5139], ["C", 0.8339, 0.4995, 0.5114], ["C", 0.9985, 0.8338, 0.5131], ["C", 0.9998, 0.3324, 0.5119], ["Si", 0.1663, 0.6673, 0.4765], ["Si", 0.3333, 0.9996, 0.4766], ["Si", 0.1662, 0.1675, 0.4768], ["Si", 0.3338, 0.5001, 0.4767], ["Si", 0.4998, 0.8329, 0.4763], ["Si", 0.5004, 0.334, 0.4767], ["Si", 0.6668, 0.6664, 0.4772], ["Si", 0.8329, 0.9992, 0.4769], ["Si", 0.6668, 0.166, 0.4771], ["Si", 0.8334, 0.4999, 0.4761], ["Si", 0.9994, 0.8333, 0.4768], ["Si", 0.9998, 0.3326, 0.4763], ["C", 0.1667, 0.5, 0.4645], ["C", 0.3333, 0.8333, 0.4645], ["C", 0.1667, 1.0, 0.4645], ["C", 0.3333, 0.3333, 0.4645], ["C", 0.5, 0.6667, 0.4645], ["C", 0.5, 0.1667, 0.4645], ["C", 0.6667, 0.5, 0.4645], ["C", 0.8333, 0.8333, 0.4645], ["C", 0.6667, 1.0, 0.4645], ["C", 0.8333, 0.3333, 0.4645], ["C", 0.0, 0.6667, 0.4645], ["C", 0.0, 0.1667, 0.4645], ["Si", 0.1667, 0.5, 0.4282], ["Si", 0.3333, 0.8333, 0.4282], ["Si", 0.1667, 1.0, 0.4282], ["Si", 0.3333, 0.3333, 0.4282], ["Si", 0.5, 0.6667, 0.4282], ["Si", 0.5, 0.1667, 0.4282], ["Si", 0.6667, 0.5, 0.4282], ["Si", 0.8333, 0.8333, 0.4282], ["Si", 0.6667, 1.0, 0.4282], ["Si", 0.8333, 0.3333, 0.4282], ["Si", 0.0, 0.6667, 0.4282], ["Si", 0.0, 0.1667, 0.4282], ["C", 0.1667, 0.6667, 0.4162], ["C", 0.3333, 0.0, 0.4162], ["C", 0.1667, 0.1667, 0.4162], ["C", 0.3333, 0.5, 0.4162], ["C", 0.5, 0.8333, 0.4162], ["C", 0.5, 0.3333, 0.4162], ["C", 0.6667, 0.6667, 0.4162], ["C", 0.8333, 0.0, 0.4162], ["C", 0.6667, 0.1667, 0.4162], ["C", 0.8333, 0.5, 0.4162], ["C", 0.0, 0.8333, 0.4162], ["C", 0.0, 0.3333, 0.4162], ["Si", 0.1667, 0.6667, 0.38], ["Si", 0.3333, 0.0, 0.38], ["Si", 0.1667, 0.1667, 0.38], ["Si", 0.3333, 0.5, 0.38], ["Si", 0.5, 0.8333, 0.38], ["Si", 0.5, 0.3333, 0.38], ["Si", 0.6667, 0.6667, 0.38], ["Si", 0.8333, 0.0, 0.38], ["Si", 0.6667, 0.1667, 0.38], ["Si", 0.8333, 0.5, 0.38], ["Si", 0.0, 0.8333, 0.38], ["Si", 0.0, 0.3333, 0.38], ["C", 1.0, 0.5, 0.3681], ["C", 0.1667, 0.8333, 0.3681], ["C", 0.0, 0.0, 0.3681], ["C", 0.1667, 0.3333, 0.3681], ["C", 0.3333, 0.6667, 0.3681], ["C", 0.3333, 0.1667, 0.3681], ["C", 0.5, 0.5, 0.3681], ["C", 0.6667, 0.8333, 0.3681], ["C", 0.5, 1.0, 0.3681], ["C", 0.6667, 0.3333, 0.3681], ["C", 0.8333, 0.6667, 0.3681], ["C", 0.8333, 0.1667, 0.3681], ["Si", 1.0, 0.5, 0.3318], ["Si", 0.1667, 0.8333, 0.3318], ["Si", 0.0, 0.0, 0.3318], ["Si", 0.1667, 0.3333, 0.3318], ["Si", 0.3333, 0.6667, 0.3318], ["Si", 0.3333, 0.1667, 0.3318], ["Si", 0.5, 0.5, 0.3318], ["Si", 0.6667, 0.8333, 0.3318], ["Si", 0.5, 1.0, 0.3318], ["Si", 0.6667, 0.3333, 0.3318], ["Si", 0.8333, 0.6667, 0.3318], ["Si", 0.8333, 0.1667, 0.3318], ["C", 0.1667, 0.6667, 0.3198], ["C", 0.3333, 0.0, 0.3198], ["C", 0.1667, 0.1667, 0.3198], ["C", 0.3333, 0.5, 0.3198], ["C", 0.5, 0.8333, 0.3198], ["C", 0.5, 0.3333, 0.3198], ["C", 0.6667, 0.6667, 0.3198], ["C", 0.8333, 0.0, 0.3198], ["C", 0.6667, 0.1667, 0.3198], ["C", 0.8333, 0.5, 0.3198], ["C", 0.0, 0.8333, 0.3198], ["C", 0.0, 0.3333, 0.3198], ["H", 0.1667, 0.6667, 0.2993], ["H", 0.3333, 0.0, 0.2993], ["H", 0.1667, 0.1667, 0.2993], ["H", 0.3333, 0.5, 0.2993], ["H", 0.5, 0.8333, 0.2993], ["H", 0.5, 0.3333, 0.2993], ["H", 0.6667, 0.6667, 0.2993], ["H", 0.8333, 0.0, 0.2993], ["H", 0.6667, 0.1667, 0.2993], ["H", 0.8333, 0.5, 0.2993], ["H", 0.0, 0.8333, 0.2993], ["H", 0.0, 0.3333, 0.2993], ["Si", 0.9999, 0.4958, 0.0002], ["Si", 0.1592, 0.8272, 0.9991], ["Si", 0.0025, 0.0033, 0.0007], ["Si", 0.1669, 0.3306, 0.0007], ["Si", 0.335, 0.6691, 0.9995], ["Si", 0.3322, 0.1648, 0.0014], ["Si", 0.5039, 0.502, 0.9997], ["Si", 0.6654, 0.8323, 0.9994], ["Si", 0.4997, 0.9988, 1.0], ["Si", 0.6684, 0.3341, 0.0004], ["Si", 0.8325, 0.6682, 0.0001], ["Si", 0.8323, 0.1699, 0.9989], ["C", 0.1664, 0.665, 0.0113], ["C", 0.3303, 0.9952, 0.0111], ["C", 0.1676, 0.1667, 0.0135], ["C", 0.3349, 0.5009, 0.0108], ["C", 0.5011, 0.8336, 0.0121], ["C", 0.5009, 0.3339, 0.0116], ["C", 0.6672, 0.668, 0.0122], ["C", 0.8322, 0.0011, 0.0105], ["C", 0.6651, 0.1659, 0.0119], ["C", 0.8349, 0.5022, 0.0119], ["C", 0.9986, 0.8338, 0.012], ["C", 0.0004, 0.3309, 0.0123], ["Si", 0.1666, 0.6664, 0.0479], ["Si", 0.3323, 0.9984, 0.0479], ["Si", 0.1665, 0.1665, 0.0488], ["Si", 0.3337, 0.5003, 0.0478], ["Si", 0.5004, 0.8334, 0.0481], ["Si", 0.5003, 0.3337, 0.0481], ["Si", 0.6667, 0.667, 0.0482], ["Si", 0.8328, 0.0003, 0.0476], ["Si", 0.6664, 0.1663, 0.0481], ["Si", 0.8337, 0.5007, 0.0481], ["Si", 0.9998, 0.8333, 0.0482], ["Si", 0.9998, 0.3324, 0.0482], ["C", 0.1667, 0.5, 0.0602], ["C", 0.3333, 0.8333, 0.0602], ["C", 0.1667, 1.0, 0.0602], ["C", 0.3333, 0.3333, 0.0602], ["C", 0.5, 0.6667, 0.0602], ["C", 0.5, 0.1667, 0.0602], ["C", 0.6667, 0.5, 0.0602], ["C", 0.8333, 0.8333, 0.0602], ["C", 0.6667, 1.0, 0.0602], ["C", 0.8333, 0.3333, 0.0602], ["C", 0.0, 0.6667, 0.0602], ["C", 0.0, 0.1667, 0.0602], ["Si", 0.1667, 0.5, 0.0964], ["Si", 0.3333, 0.8333, 0.0964], ["Si", 0.1667, 1.0, 0.0964], ["Si", 0.3333, 0.3333, 0.0964], ["Si", 0.5, 0.6667, 0.0964], ["Si", 0.5, 0.1667, 0.0964], ["Si", 0.6667, 0.5, 0.0964], ["Si", 0.8333, 0.8333, 0.0964], ["Si", 0.6667, 1.0, 0.0964], ["Si", 0.8333, 0.3333, 0.0964], ["Si", 0.0, 0.6667, 0.0964], ["Si", 0.0, 0.1667, 0.0964], ["C", 0.1667, 0.6667, 0.1085], ["C", 0.3333, 0.0, 0.1085], ["C", 0.1667, 0.1667, 0.1085], ["C", 0.3333, 0.5, 0.1085], ["C", 0.5, 0.8333, 0.1085], ["C", 0.5, 0.3333, 0.1085], ["C", 0.6667, 0.6667, 0.1085], ["C", 0.8333, 0.0, 0.1085], ["C", 0.6667, 0.1667, 0.1085], ["C", 0.8333, 0.5, 0.1085], ["C", 0.0, 0.8333, 0.1085], ["C", 0.0, 0.3333, 0.1085], ["Si", 0.1667, 0.6667, 0.1446], ["Si", 0.3333, 0.0, 0.1446], ["Si", 0.1667, 0.1667, 0.1446], ["Si", 0.3333, 0.5, 0.1446], ["Si", 0.5, 0.8333, 0.1446], ["Si", 0.5, 0.3333, 0.1446], ["Si", 0.6667, 0.6667, 0.1446], ["Si", 0.8333, 0.0, 0.1446], ["Si", 0.6667, 0.1667, 0.1446], ["Si", 0.8333, 0.5, 0.1446], ["Si", 0.0, 0.8333, 0.1446], ["Si", 0.0, 0.3333, 0.1446], ["C", 1.0, 0.5, 0.1566], ["C", 0.1667, 0.8333, 0.1566], ["C", 0.0, 0.0, 0.1566], ["C", 0.1667, 0.3333, 0.1566], ["C", 0.3333, 0.6667, 0.1566], ["C", 0.3333, 0.1667, 0.1566], ["C", 0.5, 0.5, 0.1566], ["C", 0.6667, 0.8333, 0.1566], ["C", 0.5, 1.0, 0.1566], ["C", 0.6667, 0.3333, 0.1566], ["C", 0.8333, 0.6667, 0.1566], ["C", 0.8333, 0.1667, 0.1566], ["Si", 1.0, 0.5, 0.1928], ["Si", 0.1667, 0.8333, 0.1928], ["Si", 0.0, 0.0, 0.1928], ["Si", 0.1667, 0.3333, 0.1928], ["Si", 0.3333, 0.6667, 0.1928], ["Si", 0.3333, 0.1667, 0.1928], ["Si", 0.5, 0.5, 0.1928], ["Si", 0.6667, 0.8333, 0.1928], ["Si", 0.5, 1.0, 0.1928], ["Si", 0.6667, 0.3333, 0.1928], ["Si", 0.8333, 0.6667, 0.1928], ["Si", 0.8333, 0.1667, 0.1928], ["C", 0.1667, 0.6667, 0.2049], ["C", 0.3333, 0.0, 0.2049], ["C", 0.1667, 0.1667, 0.2049], ["C", 0.3333, 0.5, 0.2049], ["C", 0.5, 0.8333, 0.2049], ["C", 0.5, 0.3333, 0.2049], ["C", 0.6667, 0.6667, 0.2049], ["C", 0.8333, 0.0, 0.2049], ["C", 0.6667, 0.1667, 0.2049], ["C", 0.8333, 0.5, 0.2049], ["C", 0.0, 0.8333, 0.2049], ["C", 0.0, 0.3333, 0.2049], ["H", 0.1667, 0.6667, 0.2254], ["H", 0.3333, 0.0, 0.2254], ["H", 0.1667, 0.1667, 0.2254], ["H", 0.3333, 0.5, 0.2254], ["H", 0.5, 0.8333, 0.2254], ["H", 0.5, 0.3333, 0.2254], ["H", 0.6667, 0.6667, 0.2254], ["H", 0.8333, 0.0, 0.2254], ["H", 0.6667, 0.1667, 0.2254], ["H", 0.8333, 0.5, 0.2254], ["H", 0.0, 0.8333, 0.2254], ["H", 0.0, 0.3333, 0.2254], ["O", 0.2687, 0.4469, 0.9228], ["O", 0.1046, 0.2502, 0.835], ["Nb", 0.0183, 0.0026, 0.9014], ["Nb", 0.982, 0.1507, 0.5832], ["O", 0.5589, 0.6862, 0.7211], ["Nb", 0.3918, 0.5346, 0.8992], ["O", 0.1709, 0.3116, 0.9694], ["O", 0.8438, 0.7869, 0.9255], ["O", 0.1439, 0.0959, 0.8752], ["O", 0.2127, 0.5308, 0.8217], ["O", 0.484, 0.2977, 0.5986], ["O", 0.5641, 0.7091, 0.6031], ["O", 0.3285, 0.6955, 0.7227], ["O", 0.8582, 0.1651, 0.5563], ["Nb", 0.4949, 0.8233, 0.5791], ["O", 0.9897, 0.474, 0.9694], ["O", 0.6385, 0.8274, 0.5565], ["O", 0.6897, 0.3525, 0.5552], ["O", 0.5908, 0.8942, 0.7624], ["O", 0.3093, 0.651, 0.659], ["O", 0.6246, 0.2422, 0.832], ["Nb", 0.6556, 0.6666, 0.9441], ["O", 0.1257, 0.7996, 0.9678], ["Nb", 0.5417, 0.8873, 0.7978], ["Nb", 0.9966, 0.7482, 0.9388], ["O", 0.3622, 0.6858, 0.8855], ["O", 0.0545, 0.1624, 0.9196], ["O", 0.9169, 0.5548, 0.9321], ["Nb", 0.7483, 0.095, 0.8948], ["O", 0.4041, 0.5331, 0.7691], ["Nb", 0.5093, 0.3114, 0.9055], ["O", 0.3214, 0.1609, 0.9704], ["O", 0.336, 0.0154, 0.6006], ["O", 0.6632, 0.3201, 0.9219], ["O", 0.846, 0.6425, 0.5561], ["Nb", 0.4004, 0.6318, 0.6899], ["Nb", 0.2215, 0.7485, 0.8871], ["O", 0.314, 0.4505, 0.6941], ["O", 0.8268, 0.1911, 0.9677], ["O", 0.2222, 0.4167, 0.8712], ["O", 0.3321, 0.1648, 0.555], ["O", 0.8312, 0.9779, 0.8904], ["Nb", 0.4588, 0.8403, 0.9436], ["Nb", 0.8303, 0.3472, 0.9468], ["O", 0.9242, 0.3712, 0.8225], ["O", 0.3915, 0.4603, 0.6231], ["Nb", 0.1464, 0.5176, 0.582], ["O", 0.8994, 0.2526, 0.865], ["Nb", 0.5514, 0.1515, 0.6096], ["O", 0.0175, 0.5739, 0.5969], ["O", 0.5238, 0.7148, 0.9259], ["O", 0.8586, 0.256, 0.9166], ["Nb", 0.1794, 0.1681, 0.9491], ["Nb", 0.3809, 0.5642, 0.8041], ["Nb", 0.4371, 0.6426, 0.633], ["O", 0.6357, 0.0607, 0.8634], ["O", 0.3254, 0.1434, 0.836], ["O", 0.9939, 0.4887, 0.5545], ["Nb", 0.8307, 0.4891, 0.5802], ["O", 0.0702, 0.351, 0.6004], ["O", 0.8263, 0.68, 0.9681], ["O", 0.3461, 0.2312, 0.9246], ["O", 0.6535, 0.8195, 0.9673], ["O", 0.0883, 0.5781, 0.868], ["O", 0.1633, 0.8543, 0.5566], ["O", 0.3873, 0.4204, 0.8245], ["O", 0.1646, 0.3633, 0.5566], ["O", 0.7182, 0.5567, 0.6001], ["Nb", 0.4461, 0.0785, 0.847], ["O", 0.6839, 0.3401, 0.9692], ["O", 0.0693, 0.7693, 0.902], ["O", 0.4979, 0.9867, 0.9684], ["O", 0.3078, 0.8109, 0.9231], ["O", 0.5536, 0.9646, 0.6039], ["O", 0.3494, 0.6905, 0.9682], ["O", 0.4317, 0.3942, 0.8778], ["O", 0.5521, 0.7355, 0.8156], ["O", 0.8482, 0.0477, 0.6043], ["O", 0.3024, 0.8962, 0.8641], ["O", 0.4868, 0.9666, 0.5561], ["Nb", 0.2668, 0.2769, 0.8508], ["Nb", 0.2101, 0.0233, 0.5782], ["O", 0.6064, 0.9921, 0.9183], ["O", 0.5493, 0.1589, 0.6419], ["O", 0.0211, 0.0195, 0.9695], ["Nb", 0.7703, 0.1964, 0.8341], ["Nb", 0.0756, 0.4224, 0.8487], ["Nb", 0.5245, 0.4813, 0.5936], ["O", 0.3608, 0.7291, 0.786], ["O", 0.5494, 0.6724, 0.6625], ["O", 0.3128, 0.6659, 0.6021], ["O", 0.1201, 0.9732, 0.9294], ["Nb", 0.4574, 0.7049, 0.7467], ["O", 0.4824, 0.1747, 0.88], ["O", 0.5741, 0.5244, 0.9159], ["O", 0.4954, 0.4967, 0.558], ["O", 0.7428, 0.3157, 0.6007], ["O", 0.3248, 0.6681, 0.5558], ["O", 0.5311, 0.5224, 0.9682], ["O", 0.7325, 0.0501, 0.8106], ["O", 0.0123, 0.013, 0.5566], ["O", 0.133, 0.1128, 0.5981], ["O", 0.4482, 0.9669, 0.8174]]}, "definitions": "The barrier for holes is the channel's valence edge less the insulator's, and that for electrons is the insulator's conduction edge less the channel's. By our own rule, the glass's valence edge passes over one filled level for every 20 anions, which in oxides usually puts it 0.2 to 0.7 eV under the highest, and with nitrogen can put it further. Its conduction edge passes over up to as many empty levels that are spread over fewer than ten atoms.", "notes_on_the_results": {"known_limit": "Against 12 measured cases on GaN and SiC, ten of this method's conduction edges were within about 0.8 eV, as often high as low. MgO's was about 3 eV too low, and that of an oxide of Al and Ti 1.5 eV too high. So a change in the barrier for electrons between insulators was no better than predicting none. "}, "run_times": ["r²SCAN and HSE06 on the channel's crystal (8 atoms): 8 s on 16 vCPUs (Intel Xeon).", "melt, quench and vibrations of the glass with PET-MAD, 6 runs (98 atoms): 1,696 to 1,790 s each on 4 vCPUs (Intel Xeon).", "r²SCAN relaxation of the glass in the DFT code, 6 runs (98 atoms): 217 to 749 s each on 16 vCPUs (AMD EPYC, Intel Xeon).", "levels of the glass in the DFT code, once with HSE06 and twice with dielectric-dependent PBE0, 6 runs (98 atoms): 242 to 459 s each on 16 vCPUs (AMD EPYC).", "melt and quench of the insulator on the channel with PET-MAD, 10 runs (271 atoms): 663 to 1,273 s each on 16 vCPUs (AMD EPYC, Intel Xeon).", "r²SCAN relaxation of the stack in the DFT code, 10 runs (367 atoms): 228 to 812 s each on 16 vCPUs (AMD EPYC)."]}